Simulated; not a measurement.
{"formula": "CsPb2Br5", "space_group": "I4/mcm", "property": "relaxed structure and ground state", "method": {"name": "PBEsol", "program": "dft", "in_general": "The crystal is relaxed with density functional theory in a plane-wave PAW code, using PBEsol, a GGA functional, with spin. DFT starts from a learned potential's guess (PET-MAD or PET-OMat) where that lies near the starting structure, and from the starting structure too where the guess goes far. A few collinear magnetic orders are tried wherever a moment survives, and the relaxation keeps the starting symmetry unless such an order lowers it. All this is at 0 K, for perfectly ordered crystals, without zero-point energy, spin–orbit coupling, a Hubbard U or long-range dispersion forces.", "caveats": ["Spin–orbit coupling, which is left out, may narrow this gap. In our tests on 186 insulators with lead, pooled over methods from PBE and r²SCAN to hybrids and G₀W₀, it took 0.3 eV off the gap in the median, and up to 1.4."]}, "structure": {"cell": {"a": 8.377, "c": 15.257}, "sites": [["Cs", "4a", 0, 0, 0.25], ["Pb", "8h", 0.1633, 0.6633, 0], ["Br", "4c", 0, 0, 0], ["Br", "16l", 0.1519, 0.6519, 0.3727]], "relaxed_in": "PBEsol", "starting_structure": "a calculated one from the Materials Project", "before_relaxation": {"space_group": "I4/mcm", "cell": {"a": 8.537, "c": 15.586}, "sites": [["Cs", "4a", 0, 0, 0.25], ["Pb", "8h", 0.1674, 0.6674, 0], ["Br", "4c", 0, 0, 0], ["Br", "16l", 0.1538, 0.6538, 0.3736]]}}, "values": {"volume_Å3_per_atom": 33.45, "density_g_per_cm3": 5.87, "formation_energy_eV_per_atom": -1.153, "band_gap_eV": 3.0, "least_direct_gap_eV": 3.22, "magnetic_order": "none"}, "notes_on_the_results": {"notes": ["Relaxed CsPb₂Br₅: space group I4/mcm, 16 atoms in the primitive cell, 33.45 Å³ per atom, 5.87 g/cm³", "Neighbours: Cs has 10 Br (8 at 3.69 and 2 at 3.81 Å). Pb has 8 Br (2 at 2.93, 2 at 3.13 and 4 at 3.28 Å). Br1 has 4 Pb at 3.13 Å and 2 Cs at 3.81 Å. Br2 has 3 Pb (1 at 2.93 and 2 at 3.28 Å) and 2 Cs at 3.69 Å. The shortest Pb–Pb distance is 3.87 Å.", "Formation energy: −1.153 eV per atom, from bcc Cs (space group Im-3m), fcc Pb (space group Fm-3m) and solid Br₂ (space group Cmce).", "Magnetism: no moments survive from a start with parallel spins.", "Band gap (PBEsol): 3.00 eV, indirect, from a point near k = (0.5, 0, 0.03) to the zone-boundary point k = (0, 0, 1). The least direct gap is 3.22 eV, at the zone-boundary point k = (0, 0, 1). Spin–orbit coupling, which is left out, may narrow this gap. In our tests on 186 insulators with lead, pooled over methods from PBE and r²SCAN to hybrids and G₀W₀, it took 0.3 eV off the gap in the median, and up to 1.4. Here k is in the reciprocal axes of the conventional cell."]}, "run_times": {"this_calculation": ["The learned potential PET-MAD, first guess at the structure, which DFT may not use (16 atoms): 8 s on 4 vCPUs (AMD EPYC).", "PBEsol single point, 2 runs (16 atoms): 7 s (75 k-points) and 8 s (16 k-points, spin-polarised) on 4 vCPUs (AMD EPYC).", "PBEsol relaxation (16 atoms, 16 k-points, 7 steps): 14 s on 4 vCPUs (AMD EPYC).", "PBEsol single point with band energies, 2 runs (16 atoms, 16 k-points): 11 s (bands at 31 k-points) and 12 s (bands at 38 k-points) on 4 vCPUs (AMD EPYC).", "Together these used 4.0 vCPU-minutes."]}}